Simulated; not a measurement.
{"what": "The least recoil energy that knocks O off a surface, as in sputtering and in the ion step of plasma atomic layer etching", "surface": "Si₀.₅Ge₀.₅(100)-(2×1), with one H on each dimer atom, then modified (added O: 8 in the cell, or 6.5 per nm²)", "kick": "It's given to the O atom, along the outward normal.", "series": "Other records change the material, its ending, the modifier, its coverage, the kicked atoms or the angle.", "method": "Born–Oppenheimer molecular dynamics in plane-wave PAW DFT, with r²SCAN in VASP, a cutoff of 400 eV and no dipole correction. It has a shifted 2×2 mesh, Gaussian smearing of 0.08 eV, whose free energy it follows, and the PAW files Ge, H, O and Si.", "search": "The kicked atoms are given one common velocity, and the rest start still, at 0 K. Velocity Verlet moves them on VASP's forces, with no thermostat and a time step that keeps each move under about 0.1 Å. As bonds stretch, the electrons are solved again from spin-polarised starts, and a lower state is taken. A trial near the threshold then goes back to about where that state became the lower. The energy that it still gains is added to the outward motion of the kicked atoms and their ligands. A trial ends once the leading atom has turned back, or has come clear, with whatever it carries, by 2.5 Å more than the covalent radii's sum and at least 4 Å, or by 0.8 Å less once it's over the whole slab and pulled by under 0.2 eV/Å. One that does neither in 1.6 ps or 700 steps, or that nears the slab's next image, counts as not leaving. One that is clear counts as leaving if it has energy to spare. That is its kinetic energy along the normal, less the binding that remains and the numerical drift of the total energy, of which a hot molecule, or one with atoms that weren't kicked, is charged only its rise's share. The binding comes from the slab and the fragment calculated apart, each neutral and as it stands. Kicks are tried until one that takes it off and one that doesn't lie within 6%. That assumes that a stronger kick never does less, which can fail where the atom runs into others or can take them with it. Where that seemed likely, a weaker kick was tried too.", "limits": "This is one site and one direction, and counts only the first flight. What leaves is taken to be neutral, and the electrons stay in their lowest state that was found. Their total spin is free to change, which a real flight may be too quick for, and would then cost more. There are no vibrations, which would spread the threshold, and no spin–orbit coupling, which would lower it for a heavy open-shell atom. It isn't the ion energy at which sputtering begins, since an ion passes on only part of its energy, and that has to be turned outwards.", "check_against_measurements": "Three thresholds in r²SCAN were checked against electron-beam damage. A threshold's largest part is the energy to free an atom, which was checked by 24 elements' cohesive energies, without zero-point or spin–orbit terms. In r²SCAN those are a mean of 0.36 eV (6%) off, and the differences between elements 0.51 eV (25%), of which 94% have the right sign. The three thresholds meet the marks that were set beforehand, and those differences miss theirs, of 20%. Neither check has a surface of this sort, so it's unchecked.", "slab": "Ge₂₈H₂₄O₈Si₂₈, over 122 Å². The slab was cut from the bulk crystal, with 7 atomic layers and an H-capped back. The lowest 2 layers and their H are held. Of the surface before its modification: The alloy is one random arrangement, with each layer half Ge and every dimer Si–Ge, whereas Ge gathers at a real face. The modified layer is the lowest, in r²SCAN+rVV10 in our DFT code, of those that learned potentials proposed after 5,701 trial structures. A plasma leaves a layer that is less ordered, and often thicker. Its lattice is r²SCAN+rVV10's, from our DFT code. Its free atoms were relaxed in r²SCAN in VASP, to a largest force of 0.03 eV/Å.", "threshold_in_r²SCAN": {"eV": 11.1, "between_eV": [10.81, 11.4], "found": "as the middle of those two kicks, to within 2.7%", "the_O_leaves_just_above_it_as": "O", "ratio_to_the_frozen_removal_energy": 1.4}, "the_kicked_atoms": {"about": "In r²SCAN, before the kick. Bonds are judged by distance, up to 1.25 times the covalent radii's sum, but none is counted between a compound's cations, and only one for an H on a non-metal. Bader's charges scatter by about 0.1 e between like atoms, and divide a bond between the host's own atoms unreliably.", "kicked_mass_Da": 16.0, "depth_of_the_O_under_the_highest_atom_Å": 1.23, "bonds_to_the_rest_Å": {"O–Ge": [1.82], "O–Si": [1.61]}, "Bader_charges_e": {"the_kicked_O": -1.44, "mean_of_the_atoms_that_hold_it": {"Ge": 0.76, "Si": 3.07}}, "the_slab's_gap_on_these_k_points_eV": 1.89}, "frozen_removal_energy": {"about": "The energy to take the kicked atoms far away with every atom frozen, theirs and the slab's, as single points on the r²SCAN structure. The slab and the free atoms are each neutral, and each the lowest that a few starting spins led to. The other methods start from r²SCAN's electronic states, and only rVV10 has long-range dispersion. Nothing relaxes, so it's more than a desorption energy.", "eV": {"r²SCAN": 7.93, "r²SCAN+rVV10": 7.98, "PBEsol": 8.23, "RPBE": 7.34, "HSE06": 7.75}, "the_methods": "agree that it costs energy", "spread_eV": 0.88, "spread_%_of_r²SCAN's": 11.1, "moments_in_r²SCAN_μB": {"free O": 2, "the slab that is left": 0.0}}, "trials_in_r²SCAN": [{"kick_eV": 10.81, "outcome": "the O turned back", "after_fs": 62, "steps_calculated": 51, "highest_rise_Å": 2.83, "gained_by_changes_of_spin_state_eV": 0.07, "drift_of_the_total_energy_%_of_the_kick": 0.9}, {"kick_eV": 11.4, "outcome": "O leaves", "after_fs": 116, "steps_calculated": 100, "highest_rise_Å": 4.28, "kinetic_energy_along_the_normal_eV": 0.17, "binding_that_remains_eV": 0.02, "spare_eV": 0.08, "gained_by_changes_of_spin_state_eV": 0.04, "drift_of_the_total_energy_%_of_the_kick": 0.7}], "the_slowest_flight_that_left": {"about": "In r²SCAN, after the kick of 11.4 eV. The rise, the kinetic energy and the pull are along the normal, for the centre of mass of the kicked atoms with any ligands that hung on them, less any that have broken away. Their moment is that within the PAW spheres, which hold only part of it.", "columns": ["fs", "rise_Å", "kinetic_energy_eV", "the_cell's_potential_energy_eV", "pull_back_eV_per_Å", "moment_μB"], "rows": [[4.67, 0.54, 10.26, 1.15, 3.96, 0.0], [9.81, 1.07, 7.53, 3.63, 5.81, 0.0], [14.9, 1.51, 5.12, 5.6, 4.7, 0.5], [22.41, 2.03, 3.06, 7.21, 3.4, 0.69], [31.24, 2.51, 1.86, 7.89, 2.39, 1.1], [44.22, 3.01, 0.82, 8.87, 1.67, 1.19], [66.72, 3.53, 0.25, 9.43, 0.41, 1.39], [98.32, 4.02, 0.17, 8.75, 0.06, 1.48]], "hardest_pull_eV_per_Å": 5.83, "at_a_rise_of_Å": 1.16, "as_O_comes_clear": {"angle_from_the_normal_deg": 62, "kinetic_energy_of_its_sideways_motion_eV": 0.61, "kinetic_energy_of_the_slab_eV": 1.87, "largest_move_of_an_atom_of_the_slab_Å": 1.33}}, "least_energy_of_a_particle_that_could_give_the_kick": {"about": "By the kinematics of one elastic head-on collision, from the r²SCAN threshold. They hold only for one direct hit from behind the atom, as by an electron that has crossed a thin foil, and aren't thresholds for a plasma's ions.", "an_ion_eV": {"He": 17.3, "Ne": 11.3, "Ar": 13.6, "Kr": 20.6, "Xe": 28.7}, "an_electron_keV": 75.4}, "tests_of_the_method": {"The frozen removal energy in r²SCAN on a Γ-centred 3×3 mesh": {"eV": 7.93, "difference_eV": 0.0, "difference_%": 0.0}}, "structure": {"about": "In Å, with atoms counted from 0.", "cell": [[11.067, 0.0, 0.0], [0.0, 11.067, 0.0], [0.0, 0.0, 25.5]], "symbols": ["Si", "Si", "Ge", "Si", "Ge", "Si", "Ge", "Ge", "Ge", "Si", "Ge", "Si", "Si", "Si", "Ge", "Ge", "H", "H", "H", "H", "H", "H", "H", "H", "H", "H", "H", "H", "H", "H", "H", "H", "Si", "Ge", "Ge", "Si", "Ge", "Si", "Si", "Ge", "Si", "Ge", "Si", "Ge", "Si", "Ge", "Ge", "Si", "Ge", "Si", "Si", "Ge", "Si", "Ge", "Ge", "Si", "Ge", "Si", "Si", "Ge", "Ge", "Ge", "Si", "Si", "Si", "Ge", "Si", "Ge", "Si", "Ge", "Si", "Ge", "H", "H", "H", "H", "H", "H", "H", "O", "O", "O", "O", "O", "O", "H", "O", "O"], "positions": [[8.3, 5.533, 2.959], [0.0, 8.3, 2.959], [8.3, 0.0, 2.959], [0.0, 2.767, 2.959], [2.767, 5.533, 2.959], [5.533, 8.3, 2.959], [2.767, 0.0, 2.959], [5.533, 2.767, 2.959], [9.683, 4.15, 4.343], [1.383, 6.917, 4.343], [9.683, 9.683, 4.343], [1.383, 1.383, 4.343], [4.15, 4.15, 4.343], [6.917, 6.917, 4.343], [4.15, 9.683, 4.343], [6.917, 1.383, 4.343], [7.483, 4.721, 2.046], [9.133, 6.326, 2.044], [0.831, 9.102, 2.049], [10.237, 7.505, 2.044], [7.467, 10.225, 2.018], [9.121, 0.841, 2.006], [10.257, 1.954, 2.036], [0.807, 3.582, 2.037], [3.584, 6.371, 2.0], [1.93, 4.685, 2.029], [6.342, 9.119, 2.042], [4.724, 7.488, 2.036], [1.928, 10.234, 2.017], [3.598, 0.842, 2.015], [6.372, 3.599, 2.017], [4.704, 1.916, 2.021], [0.045, 5.548, 5.678], [2.742, 8.293, 5.763], [11.079, 0.037, 5.792], [2.777, 2.77, 5.641], [5.529, 5.528, 5.72], [8.249, 8.297, 5.685], [5.504, 11.057, 5.727], [8.359, 2.723, 5.835], [1.525, 4.233, 6.972], [4.133, 6.899, 7.221], [1.407, 9.709, 7.139], [4.074, 1.343, 7.09], [6.913, 4.151, 7.071], [9.667, 6.925, 7.013], [6.757, 9.558, 7.119], [9.525, 1.127, 7.272], [2.714, 5.48, 8.588], [5.492, 8.228, 8.633], [2.825, 10.936, 8.558], [5.509, 2.784, 8.406], [8.203, 5.605, 8.345], [11.022, 8.366, 8.44], [8.106, 10.876, 8.606], [-0.164, 2.9, 9.288], [4.228, 4.13, 9.961], [6.95, 6.865, 9.839], [4.073, 9.529, 9.967], [6.886, 1.499, 9.92], [9.397, 4.466, 10.007], [1.152, 6.837, 9.9], [9.614, 9.58, 9.936], [1.776, 1.539, 11.079], [5.982, 5.191, 11.118], [8.657, 7.831, 11.189], [5.426, 0.765, 11.591], [7.644, 3.427, 11.245], [10.39, 6.152, 11.28], [2.587, 8.164, 11.261], [0.389, 10.323, 12.321], [3.774, 2.508, 11.715], [8.151, 8.273, 12.576], [8.049, 3.047, 12.684], [10.788, 5.734, 12.649], [-0.438, 10.24, 13.528], [3.691, 3.214, 13.078], [3.387, 7.382, 12.324], [5.571, 5.649, 12.474], [1.969, 11.755, 9.701], [1.229, 0.651, 12.317], [0.674, 2.658, 10.655], [10.509, 10.461, 10.991], [0.705, 3.248, 7.979], [4.771, 10.374, 11.201], [6.097, 0.603, 12.904], [1.392, 9.069, 12.297], [10.192, 12.626, 8.732]], "held_atoms": [0, 1, 2, 3, 4, 5, 6, 7, 8, 9, 10, 11, 12, 13, 14, 15, 16, 17, 18, 19, 20, 21, 22, 23, 24, 25, 26, 27, 28, 29, 30, 31], "kicked_atoms": [86], "direction_of_the_kick": [0, 0, 1], "moves_of_over_0.2_Å_by_the_end_of_the_trial_at_11.4_eV": {"Ge 54": [0.17, -0.04, 0.21], "Ge 61": [0.04, 0.12, 0.17], "Si 62": [0.12, -0.09, 0.29], "Si 63": [-0.09, -0.18, 0.13], "Ge 69": [-0.17, 0.24, 0.33], "Si 70": [0.77, -0.45, 0.08], "H 75": [1.23, -0.39, 0.32], "H 77": [-0.38, 0.52, 0.61], "O 79": [-0.04, -0.3, 0.21], "O 80": [0.18, -0.26, 0.11], "O 81": [-0.24, -0.31, 0.23], "O 82": [0.1, -0.57, 0.63], "O 83": [0.24, 0.01, 0.39], "O 86": [-1.36, 2.32, 4.28]}}, "run_times": ["r²SCAN relaxation in VASP (88 atoms): 1,175 s on 32 vCPUs (AMD EPYC).", "single point in VASP (r²SCAN), 5 runs (87 to 88 atoms): 95 to 354 s each on 32 vCPUs (AMD EPYC, Intel Xeon).", "single points of a free atom or molecule in VASP, in several spin states (r²SCAN) (1 atoms): 37 s on 16 vCPUs (AMD EPYC).", "a leg of a r²SCAN trajectory in VASP, 8 runs (88 atoms): 1,075 to 4,983 s each on 32 vCPUs (AMD EPYC, Intel Xeon).", "single points in VASP (r²SCAN, r²SCAN+rVV10, PBEsol, RPBE), 2 runs (87 to 88 atoms): 159 to 350 s each on 32 vCPUs (AMD EPYC).", "single points of a free atom or molecule in VASP, in several spin states (r²SCAN, r²SCAN+rVV10, PBEsol, RPBE) (1 atoms): 45 s on 16 vCPUs (AMD EPYC).", "r²SCAN single point in VASP, with Bader's charges by critic2 (88 atoms): 111 s on 32 vCPUs (AMD EPYC).", "single points in VASP (r²SCAN, HSE06), 2 runs (87 to 88 atoms): 892 to 901 s each on 32 vCPUs (AMD EPYC, Intel Xeon).", "single points of a free atom or molecule in VASP, in several spin states (r²SCAN, HSE06) (1 atoms): 55 s on 16 vCPUs (AMD EPYC)."]}